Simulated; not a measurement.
{"formula": "CsGdBeF6", "space_group": "P2_1/m", "property": "relaxed structure and formation energy", "method": {"name": "r²SCAN", "program": "dft", "known_error": "On oxides and halides in our tests, it missed measured formation enthalpies by 0.07 eV per atom and volumes by 1% on average. Its competing phases and elements may have used any of our builds. Put on one zero, their energies agreed within 0.13 meV per atom in nine of ten, but about one magnetic run in fifty ended in another state."}, "notes": ["A learned potential took the relaxation's first steps, and DFT finished it. No distortion of lower symmetry was looked for, except any that an order of spins or orbitals brings, so the crystal may be unstable against one.", "The hull is built from a list of measured and predicted phases of these elements, in the same method. Most of those were relaxed by a learned potential and then loosely by DFT, which in a few left the potential's cell as it was.", "A label such as F1 counts that element's sites, in the structure's order.", "The formation energy is relative to bcc Cs, ferromagnetic hcp Gd, hcp Be and F₂ molecules.", "Our list of phases has no other structure of this formula, so none was compared.", "The gap of a halide in r²SCAN is typically 25 to 35% too narrow, by our tests.", "r²SCAN can choose the wrong magnetic order, or give one to a crystal that really has none."], "caution": "Some of these results are doubtful; see the notes after them.", "structure": {"cell": {"a": 6.617, "b": 5.979, "c": 7.582, "beta": 114.88}, "sites": [["Cs", "2e", 0.1048, 0.25, 0.2297], ["Gd", "2e", 0.4031, 0.25, 0.8222], ["Be", "2e", 0.7656, 0.25, 0.5294], ["F", "2e", 0.0096, 0.25, 0.689], ["F", "2e", 0.6106, 0.25, 0.6356], ["F", "4f", 0.275, 0.5409, 0.6017], ["F", "4f", 0.3158, 0.5007, 0.0119]], "relaxed_in": "r²SCAN", "before_relaxation": {"source": "a guess, made by putting other elements into another crystal's structure, and relaxing or resizing it with learned potentials", "space_group": "P2_1/m", "cell": {"a": 6.685, "b": 5.949, "c": 7.601, "beta": 115.08}, "sites": [["Cs", "2e", 0.1075, 0.25, 0.2304], ["Gd", "2e", 0.407, 0.25, 0.823], ["Be", "2e", 0.7667, 0.25, 0.531], ["F", "2e", 0.0144, 0.25, 0.6795], ["F", "2e", 0.6267, 0.25, 0.6499], ["F", "4f", 0.2853, 0.5397, 0.6017], ["F", "4f", 0.314, 0.5004, 0.0074]]}}, "values": {"formation_energy_eV_per_atom": -3.854, "energy_above_hull_meV_per_atom": 0, "cohesive_energy_eV_per_atom": 5.39, "band_gap_eV": 6.46, "gap_is_direct": false, "least_direct_gap_eV": 6.66, "density_g_per_cm3": 5.04, "volume_Å3_per_atom": 15.12, "magnetic_order": "ferromagnetic", "kind_of_order_is_decided_in_this_method": false, "net_moment_μB_per_formula_unit": 7.0, "dimensions_of_bonding": 3, "is_polar": false, "nearest_neighbours_Å": {"Be–F": 1.55, "Gd–F": 2.3, "Cs–F": 2.98}, "neighbours": {"Cs": "13 F at 2.98 to 3.50 Å and 2 Be at 3.42 Å [2 more F at 3.79 to 3.88 Å]", "Gd": "8 F at 2.30 to 2.36 Å", "Be": "4 F (3 at 1.55 and 1 at 1.56 Å) [BeF₄ tetrahedron]", "F1": "1 Be at 1.56 Å, 1 Gd at 2.36 Å and 2 Cs at 3.21 Å", "F2": "1 Be at 1.55 Å, 1 Gd at 2.35 Å and 3 Cs (2 at 3.45 and 1 at 3.46 Å)", "F3": "1 Be at 1.55 Å, 1 Gd at 2.31 Å and 2 Cs at 3.09 and 3.50 Å", "F4": "2 Gd at 2.30 and 2.31 Å (114° apart) and 2 Cs at 2.98 and 3.01 Å"}, "shortest_distances_of_other_pairs_Å": {"Gd–Be": 3.84, "Gd–Gd": 3.87}, "lowest_mixture_of_other_formulas": [{"formula": "CsBeF3", "space_group": "Pnma", "share_of_atoms": 0.556, "formation_energy_eV_per_atom": -3.383, "structure_is_from": "the Materials Project"}, {"formula": "GdF3", "space_group": "Pnma", "share_of_atoms": 0.444, "formation_energy_eV_per_atom": -4.412, "structure_is_by_analogy": true}], "energy_above_that_mixture_meV_per_atom": -14}, "notes_on_the_results": {"notes": ["The lowest orders that were compared lie within 1 meV per magnetic atom of each other, so in this method the crystal would order only below about 10 K, if at all, unless other pairs of spins couple more strongly.", "Through its 8 F, Gd shares edges with 2 Gd, and corners with 4 Be. Through its 4 F, Be shares corners with 4 Gd. That count leaves out Cs.", "The magnetic order is undecided, since the lowest states are too close to rank with confidence.", "The band gap runs from the top of the valence bands at the zone-boundary point k = (0.5, 0, −0.5) in the majority spin to the bottom of the conduction bands at the zone-boundary point k = (0.5, 0, −0.5) in the other. The least direct gap within one spin lies at the zone-boundary point k = (0, 0, 0.5). Here k is in the reciprocal axes of the conventional cell."]}, "run_times": {"relaxation_and_ground_state": ["The learned potential PET-OMat, first guess at the structure, which DFT may not use (18 atoms): 14 s on 4 vCPUs (Intel Xeon).", "r²SCAN single point, 5 runs (18 atoms, spin-polarised): from 12 s (24 k-points, light settings) to 27 s (36 k-points) on 4 vCPUs (Intel Xeon), summing to 91 s.", "r²SCAN single point, 10 runs (spin-polarised): from 7 s (36 atoms, 12 k-points, light settings) to 30 s (18 atoms, 150 k-points) on 16 vCPUs (Intel Xeon), summing to 2.0 min.", "r²SCAN relaxation (18 atoms, 36 k-points, spin-polarised, 6 steps): 15 s on 16 vCPUs (Intel Xeon).", "r²SCAN single point with band energies, 2 runs (18 atoms, 150 k-points, spin-polarised): 26 s (bands at 104 k-points) and 31 s (bands at 45 k-points) on 16 vCPUs (Intel Xeon).", "Together these used 58 vCPU-minutes."]}}